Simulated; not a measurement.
{"formula": "SrCu9Al4", "space_group": "I4/mcm", "property": "Bader charges", "method": {"name": "r²SCAN, with Bader's analysis of the density", "program": "our DFT code", "known_error": "In our tests on over 100 crystals, our DFT code's and VASP's mean charges of an element differed by 0.01 e in the median, and by about 0.3 e at most, in perchlorates, where our DFT code's match a calculation with all the electrons."}, "notes": ["Sites are numbered by element in the order of the structure's list, and are given only where an element's atoms differ by 0.05 e or more.", "A Bader charge is not an oxidation state: in a salt it's usually smaller, and in an alloy it also counts how the atoms share the space.", "Our own script averages the atoms' charges, and gives any maximum of the density on a bond between two like atoms of a non-metal or metalloid to those atoms.", "Electrons between the atoms, as in an electride, count as an atom's unless the density has a maximum there."], "values": {"mean_charges_e": {"Sr": 1.39, "Cu": -0.77, "Al": 1.39}, "charges_of_unlike_sites_e": {"Cu1": -0.69, "Cu2": -0.73, "Cu3": -0.83}, "mean_basin_volumes_Å3": {"Sr": 18.1, "Cu": 16.2, "Al": 9.3}}, "structure": {"cell": {"a": 8.305, "c": 11.7}, "sites": [["Sr", "4a", 0, 0, 0.25], ["Cu", "4d", 0, 0.5, 0], ["Cu", "16k", 0.0603, 0.2054, 0], ["Cu", "16l", 0.1138, 0.6138, 0.3217], ["Al", "16l", 0.1814, 0.6814, 0.1195]], "relaxed_in": "r²SCAN", "starting_structure": "a calculated one from the Alexandria database"}, "ground_state": {"method": "r²SCAN", "program": "our DFT code", "energy_above_hull_meV_per_atom": 0, "magnetic_order": "none"}, "run_times": {"this_property": ["Our DFT code, r²SCAN single point with Bader charges (28 atoms, 6×6×6 k-mesh): 52 s on 16 vCPUs (Intel Xeon)."]}}